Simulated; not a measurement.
{"formula": "Sr2RhO4", "space_group": "I4_1/acd", "property": "magnetic ground state among collinear orders", "method": {"name": "r²SCAN", "program": "dft", "known_error": "On oxides and halides that come out as metals without a U in our tests, it told rightly whether a magnet has a net moment or is an antiferromagnet in 25 of 44, and gave moments to 32 of 38 that have no magnetic order. Its competing phases and elements may have used any of our builds. Put on one zero, their energies agreed within 0.13 meV per atom in nine of ten, but about one magnetic run in fifty ended in another state."}, "notes": ["The moments are spins alone, and a site's is that within a sphere whose radius is about 0.4 of its atom's shortest bond. That holds only a third to three quarters of a 4d or 5d ion's spin.", "A label such as O2 counts that element's sites, in the structure's order.", "Without a U, r²SCAN can turn an insulating oxide or halide with moments into a metal.", "r²SCAN can give a metal moments that are too large, or that the real one lacks, and can choose the wrong order."], "caution": "Some of these results are doubtful; see the notes after them.", "values": {"magnetic_order": "ferromagnetic", "kind_of_order_is_decided_in_this_method": false, "net_moment_μB_per_formula_unit": 1.0, "magnetisation_T": 0.12, "site_moments_μB": {"Rh": 0.52, "O2": 0.14}, "spin_polarisation_at_fermi_level_percent": -100, "whole_band_gap_of_the_insulating_spin_eV": 1.07, "list_of_orders": [{"order": "parallel spins", "energy_meV_per_magnetic_atom": 0}, {"order": "spins opposed in none of the Rh–Rh pairs at 3.85 Å and all at 7.01 Å", "energy_meV_per_magnetic_atom": 0.7}, {"order": "spins opposed in none of the Rh–Rh pairs at 3.85 Å and half at 7.01 Å", "energy_meV_per_magnetic_atom": 0.7}, {"order": "spins opposed in half of the Rh–Rh pairs at 3.85 Å and half at 7.01 Å (0.3 μB on Rh)", "energy_meV_per_magnetic_atom": 39}]}, "structure": {"origin_choice": 2, "cell": {"a": 5.447, "c": 25.846}, "sites": [["Sr", "16d", 0, 0.25, 0.0508], ["Rh", "8a", 0, 0.25, 0.375], ["O", "16d", 0, 0.25, 0.2953], ["O", "16f", 0.2001, 0.4501, 0.125]], "relaxed_in": "r²SCAN", "starting_structure": "a calculated one from the Materials Project"}, "measured": ["Measurements find no magnetic order, at a low temperature (quoted by Liu et al., arXiv:0804.0762, 2008)."], "ground_state": {"method": "r²SCAN", "program": "dft", "energy_above_hull_meV_per_atom": 0}, "notes_on_the_results": {"notes": ["By their coarse meshes of k-points, the list's energies can be several meV off.", "The polarisation is averaged over about 0.1 eV, and is negative since it favours the minority spin.", "The crystal's relaxation began in space group C2/c with 28 atoms in the primitive cell, and ended within 0.03 Å of the higher symmetry of space group I4_1/acd.", "The magnetic order is undecided, since the lowest states are too close to rank with confidence. One of them has opposed spins and no net moment, and the values are for another. The pairs that O bridges at over 140° are Rh–O–Rh at 3.85 Å (157°).", "This is the lowest state found from nine collinear starts. The list's distances and energies, per Rh, are from rougher runs with fewer k-points, on the structure relaxed from parallel spins. With the two compared states relaxed and with the full k-points, the best other state of short period lies 0.4 meV per Rh higher. An order that turns over less often, as with two layers up and two down, or unevenly, as with one spin in four, lies closer to parallel spins, at +0.3 meV per Rh with the full k-points, but isn't counted as the best other state. The list leaves out the state without moments, which lies at +64.", "It is a half-metal, with its gap in the majority spin.", "The ground state leaves out spin–orbit coupling, which is strong on Rh, and can change or remove the moments, and with them the order and any gap."]}}